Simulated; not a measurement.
{"formula": "BaMg3(CO3)4", "space_group": "R32", "property": "doping limits", "method": {"name": "r²SCAN supercells of the charged native defects, at one k-point, corrected for their size, and set against HSE06's band edges", "program": "VASP 6.6.1, with our DFT code for the band edges and the permittivity, and pydefect 0.10.1 for the correction", "known_error": "Where two crystals' limits differed by 0.75 eV or more, the one with the lower value had reached the higher measured carrier density in 26 of 26 p-type pairs, mostly against three oxides, and 36 of 47 n-type ones, and in wide gaps the limits can be too hopeful by 0.7 eV or more."}, "notes": ["A limit is the Fermi level at which the first of these native defects costs nothing, and says nothing of whether a dopant dissolves or is shallow.", "The remaining notes are on the crystal's structure and ground state.", "The gap in r²SCAN is typically 20 to 30% too narrow, by our tests."], "caution": "Some of these results are doubtful; see the notes after them.", "values": {"host_band_gap_eV": 6.81, "p_type_limit_above_valence_band_eV": 0.74, "n_type_limit_below_conduction_band_eV": 3.04, "growth_for_these_limits": "the best for each doping", "are_only_lower_bounds": true}, "structure": {"cell": {"a": 9.638, "c": 8.128}, "sites": [["Ba", "3a", 0, 0, 0], ["Mg", "9d", 0.5488, 0, 0], ["C", "3b", 0, 0, 0.5], ["C", "9e", 0.4496, 0, 0.5], ["O", "9e", 0.5854, 0, 0.5], ["O", "9e", 0.8659, 0, 0.5], ["O", "18f", 0.0121, 0.2164, 0.2007]], "relaxed_in": "r²SCAN", "starting_structure": "a calculated one from the Alexandria database"}, "ground_state": {"method": "r²SCAN", "program": "our DFT code", "energy_above_hull_meV_per_atom": 36, "magnetic_order": "none"}, "notes_on_the_results": {"notes": ["The limits are from vacancies of Ba, Mg, C and O; the vacancy of a whole CO₃ ion; interstitial Ba, Mg, C and O; the antisites O on Ba, O on Mg, O on C, Ba on O, Mg on O and C on O. Net charges are in brackets, with any spin. With its electrons paired, each is taken at its usual charges, or, if it has none, at growing charges of both signs, up to one that is too great for it, and beyond 4 only as far as its ions' full charges lead. Unpaired electrons are tried where one of those states has a level for them. A listed state needn't be the defect's stable one anywhere in the gap, and at a high charge may include carriers that the host traps beside it. No molecular ion was calculated as an interstitial. The supercell has 80 atoms, and its images lie 9.6 Å apart. There, at one mean-value k-point, away from Γ, VASP relaxed 141 defect structures with PBEsol, and then, with r²SCAN, each defect's best at each charge that it held. A relaxation stops, often at its first step in the second functional, once it is predicted to gain under 4 meV more in the first or 8 meV in the second, and that gain is counted. One that runs out of steps may have up to 50 meV left. The size correction (after Kumagai and Oba) uses a static permittivity of 8 to 20 by axis.", "Aligned by the mean electrostatic potential, HSE06's valence-band top lies 0.93 eV below r²SCAN's, and its conduction-band bottom 0.43 eV above r²SCAN's, whose gap is 5.46 eV with the supercell's settings. The chemical potentials are bounded by the crystal's competing phases, calculated in our DFT code with r²SCAN at 0 K, and by O₂ at 1000 K and 1 bar, with free energies from CODATA and the NIST-JANAF tables. Any lower form of its own formula is ignored. These energies put the crystal 36 meV per atom above its competing phases of other formulas, so it is taken as level with them, which narrows the chemical potentials' range or fixes them.", "p-type limit: 0.74 eV, counted from the valence-band top into the gap. With the Fermi level there, the O vacancy (2+) costs nothing. This is with chemical potentials, counted from the elements at 0 K, of −7.06 eV for Ba, −5.86 eV for Mg, −1.89 eV for C and −1.10 eV for O, in equilibrium with O₂ gas at 1000 K and 1 bar, solid BaCO₃ from the Materials Project, solid MgCO₃ from the Materials Project and solid CO₂ from the Materials Project.", "In that growth, with the Fermi level at the valence-band top, the formation energies, in the order in which the donors would pin it, are −1.47 eV for the O vacancy (2+), −1.29 eV for the CO₃ vacancy (2+), −1.56 eV for Ba on O (4+), −0.68 eV for interstitial Mg (2+), −0.64 eV for Mg on O (4+), 1.12 eV for Ba on O (3+, spin 1/2), 1.09 eV for interstitial Ba (2+), 2.45 eV for Mg on O (3+, spin 1/2), 2.67 eV for C on O (3+, spin 1/2), 1.41 eV for the O vacancy (+, spin 1/2), 2.88 eV for Mg on O (2+), 3.28 eV for C on O (2+), 4.28 eV for O on C (2+, spin 1), 4.91 eV for Ba on O (2+), 3.53 eV for interstitial Mg (+, spin 1/2), 3.79 eV for the CO₃ vacancy (+, spin 1/2), 4.72 eV for O on C (+, spin 1/2), 5.17 eV for C on O (+, spin 1/2), 5.43 eV for interstitial Ba (+, spin 1/2), 6.97 eV for Mg on O (+, spin 1/2) and 8.91 eV for Ba on O (+, spin 1/2). For interstitial C (4+), a lower form of Ba on O (2+) and C on O (4+) there is only a rough estimate from PBEsol, by which each would pin the Fermi level later. Around the O vacancy (2+), one C atom nearby moves 1.4 Å away from the site, and then has 3 O at 1.24 to 1.39 Å.", "n-type limit: 3.04 eV, counted from the conduction-band bottom into the gap. With the Fermi level there, the Ba vacancy (2−) costs nothing. This is with chemical potentials, counted from the elements at 0 K, of −4.59 eV for Ba, −3.39 eV for Mg, 0.00 eV for C and −2.55 eV for O, in equilibrium with elemental C, solid BaCO₃ from the Materials Project, solid MgCO₃ from the Materials Project and solid MgO from the Materials Project.", "In that growth, with the Fermi level at the conduction-band bottom, the formation energies, in the order in which the acceptors would pin it, are −6.08 eV for the Ba vacancy (2−), −4.71 eV for the Mg vacancy (2−), −3.41 eV for interstitial O (2−), −6.56 eV for O on Mg (4−), −6.20 eV for the C vacancy (4−), −4.23 eV for O on Ba (3−, spin 1/2), −3.14 eV for O on Mg (3−, spin 1/2), −2.99 eV for the C vacancy (3−, spin 1/2), −1.08 eV for O on Ba (2−), −0.88 eV for O on C (3−, spin 1/2), −0.75 eV for C on O (3−, spin 1/2), −0.81 eV for C on O (4−), −0.29 eV for C on O (2−), 0.29 eV for O on Mg (2−), 0.34 eV for the Mg vacancy (−, spin 1/2), 0.35 eV for interstitial O (−, spin 1/2), 1.94 eV for O on C (2−), 4.49 eV for Mg on O (4−), 1.22 eV for C on O (−, spin 1/2), 4.14 eV for Mg on O (3−, spin 1/2), 5.43 eV for Mg on O (2−), 4.15 eV for O on Ba (−, spin 1/2), 4.60 eV for O on Mg (−, spin 1/2), 6.09 eV for Mg on O (−, spin 1/2) and 6.49 eV for O on C (−, spin 1/2). Where a defect costs more at a greater charge, by these energies it never takes that charge with the Fermi level in the gap. For O on Ba (4−), a lower form of O on Mg (2−), O on C (4−), O on C (6−), Ba on O (2−) and Ba on O (4−) there is only a rough estimate from PBEsol, by which each would pin the Fermi level later. Around the Ba vacancy (2−), its 6 nearest O (at first 2.60 Å away) move about 0.1 Å inwards, and its 6 nearest C (at first 3.13 Å away) move about 0.1 Å inwards.", "HSE06 often falls short in a gap this wide. DD-RSH-CAM, a hybrid whose exact exchange follows the crystal's screening in r²SCAN, puts the band edges 9.8 eV apart, by our DFT code and without spin–orbit coupling. In oxides that is often 0.5 eV or more too wide. With its edges in place of HSE06's, the same defects would give a p-type limit of 2.67 eV and an n-type limit of 4.11 eV. That can't be trusted across so large a difference, but the limits from HSE06 are probably too hopeful.", "O on Ba (2+), O on Ba (+), O on Mg (2+), O on Mg (+), O on C (4+), O on C (3+), C on O (6+), C on O (5+) and the Ba vacancy (−) are left out, since each doesn't hold that charge here, and takes electrons from the valence band or from distant atoms. Whether a defect holds a charge was tested only in PBEsol or r²SCAN, so a state that is left out might be held with the Fermi level between r²SCAN's band edge and HSE06's. The p-type limit lies beyond r²SCAN's own band edge, so such a state could pin the Fermi level sooner. One of the runs for O on Ba (4−) gave no usable energy, so a cheaper form may have been missed.", "A self-trapped hole in the perfect crystal, which isn't counted here, costs nothing with the Fermi level 1.21 eV above the valence-band top, so by this method it pins the Fermi level there first."]}, "run_times": {"this_property": ["Our DFT code, r²SCAN single point (20 atoms, 54 k-points): 11 s on 4 vCPUs (AMD EPYC).", "Our DFT code, HSE06 single point with band energies (20 atoms, 3×3×3 k-mesh, bands at 4 k-points): 45 s on 16 vCPUs (AMD EPYC).", "Our DFT code, r²SCAN single point with band energies (20 atoms, 100 k-points, bands at 4 k-points): 13 s on 4 vCPUs (AMD EPYC).", "Our DFT code, r²SCAN DFPT Γ-point phonons, permittivity and Born charges with their ground state (20 atoms, 54 k-points, further k-points of its own for the field's response): 33 s on 16 vCPUs (AMD EPYC).", "pydefect, finite-size charge corrections, 187 runs: 2 to 3 s each on 4 vCPUs, summing to 7.0 min.", "Our DFT code, r²SCAN DFPT permittivity and Born charges with their ground state (20 atoms, 54 k-points, further k-points of its own for the field's response): 9 s on 16 vCPUs (AMD EPYC).", "Our DFT code, RPA@r²SCAN dielectric matrix at one q-point with its ground state (20 atoms, 4 k-points, 909 empty bands, 150 eV screening cutoff): 21 s on 16 vCPUs (Intel Xeon).", "Our DFT code, DD-RSH-CAM single point (20 atoms, 3×3×3 k-mesh): 39 s on 16 vCPUs (Intel Xeon).", "Our DFT code, DD-RSH-CAM's screened stand-in single point with band energies (20 atoms, 3×3×3 k-mesh, bands at 4 k-points): 30 s on 16 vCPUs (AMD EPYC).", "Its runs, timed or not, include those on the perfect crystal, and any on an element, but not those behind its hull of competing phases."]}}